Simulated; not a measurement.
{"formula": "AgV(SO4)2", "space_group": "R-3", "property": "surface energy and band edges", "of": {"face": "(1 0 -1 4)", "termination": "O, with O at 0.56 Å and O at 0.81 Å beneath it as cut"}, "method": {"name": "r²SCAN+U (U = 1 eV on V) on a slab, with HSE06 for the band edges that are marked so", "program": "dft", "known_error": "Magnets with a gap are untested, and on ten faces of other crystals ionisation energies were on average 0.8 eV too low in r²SCAN and 0.4 eV off in HSE06, and up to 1.7 and 1.1 too low. No slab in those tests had a U."}, "notes": ["The slab was started in the crystal's magnetic order, and no other was tried at the face.", "The moments are sizes, for each element's outermost atoms, however deep those lie. Each is within a sphere whose radius is about 0.4 of its atom's shortest bond, so a change in that bond at the face changes the value by that alone.", "The cut breaks 9.3 Ag–O (2.78 to 3.00 Å) and 4.6 V–O (2.01 Å) bonds per nm², for the two new faces together.", "The slab is bare and stoichiometric. A learned potential (PET-OMat) chose its cut and starting positions, from which r²SCAN+U relaxed it, with its middle held. A reconstruction may have been missed.", "The remaining notes are on the crystal's structure and ground state.", "In our tests on oxides, the gap in r²SCAN with a U missed measured ones by 0.5 eV on average, and was about as often too wide as too narrow.", "r²SCAN+U can choose the wrong magnetic order, or give one to a crystal that really has none."], "caution": "Some of these results are doubtful; see the notes after them.", "structure": {"cell": {"a": 4.747, "c": 21.765}, "sites": [["Ag", "3a", 0, 0, 0], ["V", "3b", 0, 0, 0.5], ["S", "6c", 0, 0, 0.2451], ["O", "6c", 0, 0, 0.3118], ["O", "18f", 0.0215, 0.305, 0.2216]], "relaxed_in": "r²SCAN+U (U = 1 eV on V)", "starting_structure": "a calculated one from the Alexandria database", "slab": {"atoms": 72, "thickness_A": 19.7, "surface_cell": {"a": 4.75, "b": 9.09, "gamma": 90.0}}}, "values": {"surface_energy_J_per_m2": 0.45, "ionisation_energy_eV": 6.88, "electron_affinity_eV": 5.2, "ionisation_energy_hse06_eV": 7.88, "electron_affinity_hse06_eV": 4.52, "gap_at_face_eV": 1.68, "tensile_surface_stress_averaged_over_directions_N_per_m": 0.1, "outer_atoms_move_out_from_slab_middle_A": {"O": -0.16}, "moment_within_spheres_of_topmost_atoms_μB": {"V": 1.53}, "their_moment_within_spheres_in_the_crystal_μB": {"V": 1.58}}, "ground_state": {"method": "r²SCAN+U", "program": "dft", "energy_above_hull_meV_per_atom": 7, "magnetic_order": "ferromagnetic", "kind_of_order_is_decided_in_this_method": false}, "notes_on_the_results": {"notes": ["Relaxed in a learned potential, the crystal itself gains a little by distorting, which may have lowered this surface energy by up to 0.03 J/m².", "In HSE06 the crystal and the slab may have their open shells in different states, so its band edges are less sure.", "The surface stress isn't converged with thickness: a thinner slab gives 0.4 N/m.", "In the slab's middle, the orbitals that have a U started from the crystal's own filling. Near its faces they went on from a thinner slab's, which had started from that too. The free atoms were slightly shaken. Some or all of the outer V ions ended in another filling than the crystal's. The outer ions' other fillings weren't searched, and one may lie lower.", "The remaining notes are on the crystal's structure and ground state.", "The crystal lies 7 meV per atom above another structure of this formula, one from the Materials Project in space group C2/m.", "The magnetic order is undecided, since the lowest states are too close to rank with confidence."]}, "run_times": {"this_property": ["The learned potential PET-OMat, first guess at the structure, which DFT may not use (12 atoms): 10 s on 4 vCPUs (AMD EPYC).", "The learned potential PET-OMat, screening and relaxations of candidate slabs, 4 runs (at most 96 atoms): from 3.5 min (1 face) to 13 min (15 faces) on 16 vCPUs (AMD EPYC), summing to 25 min.", "r²SCAN+U relaxation in a fixed cell, 8 runs (spin-polarised): from 21 s (12 atoms, 120 k-points, 6 steps) to 7.0 min (120 atoms, 6 k-points, cell with vacuum, 9 steps) on 16 vCPUs (AMD EPYC), summing to 20 min.", "r²SCAN+U single point, 9 runs (spin-polarised): from 11 s (12 atoms, 117 k-points) to 1.8 min (120 atoms, 9 k-points, cell with vacuum) on 16 vCPUs (AMD EPYC), summing to 8.1 min.", "r²SCAN+U single point (12 atoms, 120 k-points, spin-polarised): 27 s on 4 vCPUs (AMD EPYC).", "r²SCAN+U single point with band energies, 2 runs (spin-polarised, cell with vacuum): 3.0 min (72 atoms, 15 k-points, bands at 22 k-points) and 5.1 min (120 atoms, 9 k-points, bands at 17 k-points) on 16 vCPUs (AMD EPYC).", "r²SCAN+U single point with band energies (12 atoms, 49 k-points, bands at 1 k-point, spin-polarised): 9 s on 4 vCPUs (AMD EPYC).", "HSE06 single point with band energies (12 atoms, 49 k-points, bands at 2 k-points, spin-polarised): 22 s on 16 vCPUs (AMD EPYC).", "HSE06 single point (48 atoms, 6 k-points, spin-polarised, cell with vacuum): 51 min on 16 vCPUs (AMD EPYC).", "HSE06 single point, unfinished (72 atoms, 4 k-points, spin-polarised, cell with vacuum): 6.3 h on 16 vCPUs (AMD EPYC).", "Together these used 130 vCPU-hours.", "These runs were for 3 cuts of its faces together."]}}